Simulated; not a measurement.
{"formula": "Sr5(PO4)3F", "space_group": "P6_3/m", "property": "electric field gradients and quadrupole couplings", "method": {"name": "r²SCAN", "program": "dft", "known_error": "In our tests on 74 crystals, 83 quadrupole couplings of various elements lay typically 10% from the measured ones, and within 25% four times in five, though small ones can be far off."}, "notes": ["The gradients are for atoms at rest. Vzz is the tensor's principal value of largest size. A coupling is the size of eQVzz/h, for the isotope's tabulated quadrupole moment Q (Stone, IAEA, INDC(NDS)-0833, 2021). A site's number counts its element's sites in the structure's order.", "The remaining notes are on the crystal's structure and ground state.", "The gap in r²SCAN is typically 20 to 30% too narrow, by our tests."], "structure": {"cell": {"a": 9.725, "c": 7.299}, "sites": [["Sr", "4f", "1/3", "2/3", -0.0003], ["Sr", "6h", 0.0143, 0.2545, 0.25], ["P", "6h", 0.4001, 0.3679, 0.25], ["O", "6h", 0.1494, 0.6688, 0.25], ["O", "6h", 0.5362, 0.1197, 0.25], ["O", "12i", 0.0845, 0.3448, 0.5789], ["F", "2a", 0, 0, 0.25]], "relaxed_in": "r²SCAN", "starting_structure": "a measured one from the Crystallography Open Database"}, "values": {"sites": {"Sr1": {"Vzz_1e21_V_per_m2": -4.9, "asymmetry": 0.0, "isotope": "87Sr", "quadrupole_coupling_size_MHz": 36.1, "highest_NQR_line_MHz": 6.02}, "Sr2": {"Vzz_1e21_V_per_m2": 2.73, "asymmetry": 0.39, "isotope": "87Sr", "quadrupole_coupling_size_MHz": 20.1, "highest_NQR_line_MHz": 3.32}, "P": {"Vzz_1e21_V_per_m2": 0.2, "asymmetry": 0.33}, "O1": {"Vzz_1e21_V_per_m2": 8.08, "asymmetry": 0.17, "Vzz_axis": "at right angles to c (towards a neighbouring P)", "isotope": "17O", "quadrupole_coupling_size_MHz": 5.0, "highest_NQR_line_MHz": 1.49}, "O2": {"Vzz_1e21_V_per_m2": 7.74, "asymmetry": 0.04, "Vzz_axis": "at right angles to c (towards a neighbouring P)", "isotope": "17O", "quadrupole_coupling_size_MHz": 4.79, "highest_NQR_line_MHz": 1.44}, "O3": {"Vzz_1e21_V_per_m2": 7.74, "asymmetry": 0.18, "Vzz_axis": "towards a neighbouring P", "isotope": "17O", "quadrupole_coupling_size_MHz": 4.79, "highest_NQR_line_MHz": 1.43}, "F": {"Vzz_1e21_V_per_m2": -0.58, "asymmetry": 0.0}}}, "ground_state": {"method": "r²SCAN", "program": "dft", "energy_above_hull_meV_per_atom": 0, "magnetic_order": "none"}, "notes_on_the_results": {"notes": ["By Löwdin's projections, O1's p orbital along the axis of Vzz holds 1.55 electrons, and the two across it 1.76 each on average; O2's p orbital along the axis of Vzz holds 1.55 electrons, and the two across it 1.76 each on average; O3's p orbital along the axis of Vzz holds 1.56 electrons, and the two across it 1.76 each on average. These counts move charge from anions to cations, so they compare only between sites with like neighbours, and to about 0.03 electron. In our tests such counts followed large changes of a gradient, but not always those of about 10%."]}, "run_times": {"this_property": ["r²SCAN single point with electric field gradients (42 atoms, 80 k-points): 9 s on 16 vCPUs (AMD EPYC).", "r²SCAN single point (42 atoms, 80 k-points): 12 s on 16 vCPUs (AMD EPYC).", "Together these used 5.6 vCPU-minutes."]}}